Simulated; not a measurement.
{"formula": "Ti4SiC2", "space_group": "Cmcm", "property": "vacancy", "of": {"defect": "C vacancy", "charge": 0}, "method": {"name": "r²SCAN supercell, relaxed in a fixed cell", "program": "dft", "known_error": "In 25 pure metals the vacancy's energy was 0.3 eV from the measured one on average and up to 1.1 eV off; no alloy or metallic compound was checked, and of magnetic compounds only two oxides, whose O vacancies were 0.3 and 0.9 eV too high."}, "notes": ["It is in a supercell of 70 atoms that repeats every 9.4 Å.", "In the compound the chemical potential of C is at most its element's, and wherever it is lower, the vacancy costs less by as much."], "structure": {"cell": {"a": 3.14, "b": 10.388, "c": 10.898}, "sites": [["Ti", "4a", 0, 0, 0], ["Ti", "4c", 0, 0.4197, 0.25], ["Ti", "8f", 0, 0.2623, 0.6062], ["Si", "4c", 0, 0.1097, 0.25], ["C", "8f", 0, 0.365, 0.0606]], "relaxed_in": "r²SCAN", "starting_structure": "a calculated one from the Alexandria database"}, "values": {"formation_energy_with_its_atom_put_in_its_element_eV": 2.52, "the_same_with_no_atom_moved_eV": 2.85, "element_as": "graphite (space group P6_3/mmc)", "change_of_net_moment_muB": 0.0}, "ground_state": {"method": "r²SCAN", "program": "dft", "energy_above_hull_meV_per_atom": 47, "magnetic_order": "none"}, "notes_on_the_results": {"notes": ["Relaxing moves the nearest atoms: 6 Ti by between 0.02 Å inwards and 0.11 Å outwards.", "A learned potential (PET-OMat) gave DFT its first guess, and found no other low minimum by pushing the atoms around this vacancy."]}, "run_times": {"this_property": ["The learned potential PET-OMat, relaxations of a supercell with a vacancy (69 atoms, 1 defect position): 48 s on 16 vCPUs (AMD EPYC).", "r²SCAN relaxation in a fixed cell, 2 runs (16 k-points, 4 steps): 33 s (69 atoms) and 36 s (70 atoms) on 16 vCPUs (AMD EPYC).", "r²SCAN single point, 5 runs: from 14 s (14 atoms, 900 k-points) to 2.9 min (69 atoms, 180 k-points) on 16 vCPUs (AMD EPYC), summing to 5.7 min.", "r²SCAN single point (14 atoms, 80 k-points): 7 s on 4 vCPUs (AMD EPYC).", "Together these used 2.0 vCPU-hours.", "Its runs, timed or not, include those on the perfect crystal, but not any shared ones behind its element's energy."]}}